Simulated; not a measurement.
{"formula": "YRhB4", "space_group": "I4/mmm", "property": "electric field gradients and quadrupole couplings", "method": {"name": "r²SCAN", "program": "dft", "known_error": "In our tests on 74 crystals, 83 quadrupole couplings of various elements lay typically 10% from the measured ones, and within 25% four times in five, though small ones can be far off."}, "notes": ["The gradients are for atoms at rest. Vzz is the tensor's principal value of largest size. A coupling is the size of eQVzz/h, for the isotope's tabulated quadrupole moment Q (Stone, IAEA, INDC(NDS)-0833, 2021). A site's number counts its element's sites in the structure's order."], "caution": "Some of these results are doubtful; see the notes after them.", "structure": {"cell": {"a": 7.831, "c": 8.491}, "sites": [["Y", "4d", 0, 0.5, 0.25], ["Y", "4e", 0, 0, 0.2851], ["Rh", "8i", 0.2393, 0, 0], ["B", "16l", 0.2346, 0.3923, 0], ["B", "16m", 0.2372, 0.2372, 0.1514]], "relaxed_in": "r²SCAN", "starting_structure": "a guess, made by putting other elements into another crystal's structure, and relaxing or resizing it with learned potentials"}, "values": {"sites": {"Y1": {"Vzz_1e21_V_per_m2": -3.71, "asymmetry": 0.0}, "Y2": {"Vzz_1e21_V_per_m2": -3.64, "asymmetry": 0.0}, "Rh": {"Vzz_1e21_V_per_m2": 3.99, "asymmetry": 0.14}, "B1": {"Vzz_1e21_V_per_m2": -1.02, "asymmetry": 0.05, "Vzz_axis": "at right angles to c (towards a neighbouring B)", "isotope": "11B", "quadrupole_coupling_size_MHz": 0.998, "highest_NQR_line_MHz": 0.499}, "B2": {"Vzz_1e21_V_per_m2": -1.12, "asymmetry": 0.17, "Vzz_axis": "along c", "isotope": "11B", "quadrupole_coupling_size_MHz": 1.1, "highest_NQR_line_MHz": 0.552}}}, "ground_state": {"method": "r²SCAN", "program": "dft", "energy_above_hull_meV_per_atom": 0, "magnetic_order": "none"}, "notes_on_the_results": {"notes": ["By Löwdin's projections, B1's p orbital along the axis of Vzz holds 0.92 electrons, and the two across it 0.83 each on average; B2's p orbital along the axis of Vzz holds 0.90 electrons, and the two across it 0.85 each on average. These counts move charge from anions to cations, so they compare only between sites with like neighbours, and to about 0.03 electron. In our tests an imbalance of under 0.2 electron followed the gradient poorly.", "At Y1, Y2 and Rh, a coarser mesh of k-points may change the gradient by up to a quarter, or by 0.04 × 10²¹ V/m² where it is small."]}, "run_times": {"this_property": ["r²SCAN single point with electric field gradients, 2 runs (24 atoms): 9 s (7×7×7 k-mesh) and 13 s (9×9×9 k-mesh) on 16 vCPUs (Intel Xeon).", "r²SCAN single point (24 atoms, 7×7×7 k-mesh): 14 s on 16 vCPUs (Intel Xeon).", "Together these used 9.6 vCPU-minutes."]}}